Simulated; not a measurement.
{"formula": "MgCrO4", "space_group": "Cmcm", "property": "point defect", "of": {"defect": "Mg vacancy"}, "method": {"name": "r²SCAN supercell at one k-point, searched from several starting structures in PBEsol, corrected for its size, and set against HSE06's band edges", "program": "VASP 6.6.1, with our DFT code for the band edges and the permittivity, and pydefect 0.10.1 for the correction", "known_error": "This sort of defect wasn't checked systematically, but donors' levels deeper than 0.1 eV were 0.4 eV from measured ones on average, and anion vacancies' 0.6 eV, and localised holes were up to 0.8 eV too deep; formation energies were 0.5 eV off for Schottky and Frenkel pairs, nearly all in halides, and a like calculation of neutral oxygen vacancies was 0.8 eV off."}, "notes": ["Charges from +4 to −2 were calculated, in a supercell of 96 atoms whose images lie 11.0 Å apart. There, at one mean-value k-point, away from Γ, VASP relaxed 44 defect structures with PBEsol, and then, with r²SCAN, the best at each charge that the defect held. A relaxation stops, often at its first step in the second functional, once it is predicted to gain under 4 meV more in the first or 8 meV in the second, and that gain is counted. One that runs out of steps may have up to 50 meV left. The size correction (after Kumagai and Oba) uses a static permittivity of 5.9 to 9.6 by axis.", "At a charge of 0 or above, the vacancy's holes can bond the anions around it in many ways. So further starting structures brought those anions together, or moved one towards the empty site. The most promising new structures, if any, were also relaxed in r²SCAN, and count where it finds them clearly lower. A still lower one isn't ruled out.", "The remaining notes are on the crystal's structure and ground state.", "In a chromate or an alkali metal's vanadate, the gap in r²SCAN can be too wide, as four were by 15 to 23% in our tests."], "caution": "Some of these results are doubtful; see the notes after them.", "values": {"host_band_gap_eV": 3.78, "stable_charges": [2, 1, -1, -2], "further_charges_may_be_stable": true, "transition_levels": [{"charges": "+2/+1", "above_valence_band_eV": 0.36, "below_conduction_band_eV": 3.43}, {"charges": "+1/-1", "above_valence_band_eV": null, "below_conduction_band_eV": null}, {"charges": "-1/-2", "above_valence_band_eV": 1.57, "below_conduction_band_eV": 2.21, "kind": "hole localised at the defect"}], "formation_energy_with_fermi_level_at_valence_band_top_eV": {"+2": 4.14, "+1": 4.5, "-1": 6.36, "-2": 7.93}, "formation_energy_with_fermi_level_in_mid_gap_eV": 4.15, "growth_for_these_energies": {"chemical_potentials_from_elements_at_0_K_eV": {"Mg": -4.97}, "in_equilibrium_with": ["solid MgO from the Materials Project", "solid MgCr₂O₄ from the Materials Project"]}, "unpaired_electrons": {"+2": 0, "+1": 1, "-1": 1, "-2": 0}, "capture_of_a_carrier": {"charge_before": -1, "captures": "electron", "zero_phonon_line_eV": 2.21, "relaxation_energy_eV": 0.58, "mean_phonon_energy_meV": 76, "huang_rhys_factor": 7.6, "classical_barrier_to_nonradiative_capture_eV": 1.16, "emission_peak_if_radiative_eV": 1.63, "emission_width_at_300_K_eV": 0.52}}, "structure": {"cell": {"a": 5.485, "b": 8.314, "c": 6.345}, "sites": [["Mg", "4a", 0, 0, 0], ["Cr", "4c", 0, 0.3587, 0.25], ["O", "8f", 0, 0.2467, 0.0438], ["O", "8g", 0.2479, 0.973, 0.25]], "relaxed_in": "r²SCAN", "starting_structure": "a calculated one from the Materials Project"}, "ground_state": {"method": "r²SCAN", "program": "our DFT code", "energy_above_hull_meV_per_atom": 0, "magnetic_order": "none"}, "notes_on_the_results": {"notes": ["Aligned by the mean electrostatic potential, HSE06's valence-band top lies 0.67 eV below r²SCAN's, and its conduction-band bottom 0.46 eV above r²SCAN's, whose gap is 2.65 eV with the supercell's settings. Unless it is said below, a deep level stays put while those edges move, so its depth changes by that edge's shift.", "The level (+1/−1) isn't settled, since if the localised hole comes out too deep, it comes out too near the valence band. The crossing (+1/−2) doesn't depend on that, and lies 1.14 eV above the valence-band top. At the level (−1/−2) the hole is localised on and around one O (one with 1 Cr and 1 Mg neighbours). Its energy is taken from the orbital that it empties, in the distorted cell with that orbital filled, since r²SCAN would spread it out, and moves with the valence-band top from r²SCAN to HSE06.", "At a charge of −2, its 6 nearest O (at first 2.07 to 2.10 Å away) move about 0.15 Å outwards. At a charge of +1, with one unpaired electron and 86% of the atoms' spin on two O, one O atom nearby moves 3.1 Å, into the empty site, and then has 1 O at 1.34 Å, while one other O atom moves 2.3 Å towards the site. At a charge of +2, one O atom nearby moves 2.3 Å towards the site, and then has 1 Cr at 1.59 Å, while one other O atom moves 2.3 Å, and 3 atoms have between them formed 2 O–O bonds of 1.43 to 1.46 Å. At a charge of −1 the defect has the localised hole. 45% of its orbital is on one O, with 42% in all on two more O nearby. The first O's bond to Cr, of 1.63 Å, lengthens by 0.04 Å, and its bond to Mg, of 2.02 Å, lengthens by 0.13 Å.", "By these energies the crystal can't form from O₂ at 1000 K and 1 bar (−1.10 eV for O), so the growth that needs the least of that gas is taken, whether or not it is the best.", "At a charge of −1 the defect can capture an electron from the conduction-band bottom, which frees 2.21 eV. The atoms then move, by 1.4 amu^½ Å in mass-weighted distance, and give 0.58 eV to phonons, so the emission peaks at 1.63 eV. Of that relaxation, 0.24 eV is the correction for the cell's size, mostly for the ions' polarisation beyond it. The motion and its forces are only those within the cell. By the forces that set off that motion, the phonons' mean energy is 76 meV, and so the Huang–Rhys factor is 7.6. That makes the band 0.49 eV wide at half its height in the cold, and 0.52 eV at 300 K. The two states' parabolas cross 1.2 eV up, which is the classical barrier to capture without light. Any error in HSE06's gap passes into these energies. Stiff modes rule the phonons' mean energy, so the Huang–Rhys factor is a lower bound. The electron is taken from its band's edge, though by this method it first traps itself in this crystal, by 0.43 eV, which would lower the zero-phonon line by as much. In our tests in GaN, this method's emission peaks were 0.15 to 0.9 eV too low.", "This method gives each carrier all of its band edge's move from r²SCAN to HSE06, or none of it, though a carrier may really take a part. Carriers that several atoms near the defect share are given none, which may leave the calculated state too low at a charge of +3 and 0. So the energy at a charge of +3 or 0 turns on that, and isn't settled.", "By this method a hole also traps itself in the perfect crystal, by perhaps 0.25 eV, so no more than the rest of its depth binds it to the defect.", "These numbers aren't settled, and are only for information. With the Fermi level at the valence-band top, the formation energy came out at 4.34 eV at a charge of +3 and 5.56 eV at 0. Counted from the valence-band top, the runs put the level (+1/−1) at 0.93 eV.", "The level (+2/+1) lies inside r²SCAN's own valence band, and would leave the gap if it moved with that edge to HSE06's. By this method, the last hole at a charge of +2 is bound hardly more deeply, if at all, than one that traps itself in the perfect crystal, which gains perhaps 0.25 eV with its self-interaction avoided. So it may belong or pass to the host, and that charge may not be stable. Only the nearest neighbours are listed, so longer bonds may be left out. In such a compound of Cr, HSE06's gap may be too wide as well as too narrow, and the levels' depths err with it. The edges' error also passes into the formation energies of charged states, and of those with a shallow or localised carrier."]}, "run_times": {"this_property": ["Our DFT code, r²SCAN single point (12 atoms, 60 k-points): 5 s on 4 vCPUs (AMD EPYC).", "Our DFT code, HSE06 single point with band energies (12 atoms, 84 k-points, bands at 1 k-point): 33 s on 16 vCPUs (AMD EPYC).", "Our DFT code, r²SCAN single point with band energies (12 atoms, 180 k-points, bands at 4 k-points): 7 s on 4 vCPUs (AMD EPYC).", "Our DFT code, r²SCAN DFPT Γ-point phonons, permittivity and Born charges with their ground state (12 atoms, 128 k-points, further k-points of its own for the field's response): 27 s on 16 vCPUs (AMD EPYC).", "pydefect, finite-size charge corrections, 44 runs: 2 to 5 s each on 4 vCPUs, summing to 1.9 min.", "Its runs, timed or not, include those on the perfect crystal, and any on an element, but not those behind its hull of competing phases."]}}